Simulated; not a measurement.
{"formula": "CaHfO3", "space_group": "R-3", "property": "electric field gradients and quadrupole couplings", "method": {"name": "r²SCAN", "program": "dft", "known_error": "In our tests on 74 crystals, 83 quadrupole couplings of various elements lay typically 10% from the measured ones, and within 25% four times in five, though small ones can be far off."}, "notes": ["The gradients are for atoms at rest. Vzz is the tensor's principal value of largest size. A coupling is the size of eQVzz/h, for the isotope's tabulated quadrupole moment Q (Stone, IAEA, INDC(NDS)-0833, 2021).", "Spin–orbit coupling is left out, which can move the gradients at and beside Hf. In our tests it moved some heavy elements' by next to nothing, and Bi's in Bi₂Se₃ by over half.", "The remaining notes are on the crystal's structure and ground state.", "The gap in r²SCAN is typically 20 to 30% too narrow, by our tests."], "caution": "The crystal's structure or ground state is in some doubt; see the notes after the results.", "values": {"sites": {"Ca": {"Vzz_1e21_V_per_m2": 0.79, "asymmetry": 0.0, "isotope": "43Ca", "quadrupole_coupling_size_MHz": 0.779, "highest_NQR_line_MHz": 0.167}, "Hf": {"Vzz_1e21_V_per_m2": 9.84, "asymmetry": 0.0, "isotope": "177Hf", "quadrupole_coupling_size_MHz": 802, "highest_NQR_line_MHz": 172}, "O": {"Vzz_1e21_V_per_m2": -0.67, "asymmetry": 0.43, "Vzz_axis": "at 22° to its shortest bond (to Hf)", "isotope": "17O", "quadrupole_coupling_size_MHz": 0.413, "highest_NQR_line_MHz": 0.12}}}, "structure": {"cell": {"a": 5.541, "c": 15.222}, "sites": [["Ca", "6c", 0, 0, 0.1382], ["Hf", "6c", 0, 0, 0.3495], ["O", "18f", 0.0204, 0.3912, 0.9235]], "relaxed_in": "r²SCAN", "starting_structure": "a calculated one from the Open Quantum Materials Database"}, "ground_state": {"method": "r²SCAN", "program": "dft", "energy_above_hull_meV_per_atom": 31, "magnetic_order": "none"}, "notes_on_the_results": {"notes": ["By Löwdin's projections, O's p orbital along the axis of Vzz holds 1.68 electrons, and the two across it 1.68 each on average. These counts move charge from anions to cations, so they compare only between sites with like neighbours, and to about 0.03 electron. In our tests an imbalance of under 0.2 electron followed the gradient poorly.", "The remaining notes are on the crystal's structure and ground state.", "The crystal lies 31 meV per atom above another structure of this formula, one from the Materials Project in space group Pnma."]}, "run_times": {"this_property": ["r²SCAN single point with electric field gradients (10 atoms, 320 k-points): 10 s on 4 vCPUs (AMD EPYC).", "r²SCAN single point (10 atoms, 320 k-points): 13 s on 4 vCPUs (AMD EPYC).", "Together these used 92 vCPU-seconds."]}}